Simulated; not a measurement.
{"formula": "CaAg6In6", "space_group": "Immm", "property": "relaxed structure and formation energy", "method": {"name": "r²SCAN", "program": "dft", "known_error": "On alloys and other crystals with few anions or none in our tests, it missed measured formation enthalpies by 0.05 eV per atom and volumes by 1.5% on average. Its competing phases and elements may have used any of our builds. Put on one zero, their energies agreed within 0.13 meV per atom in nine of ten, but about one magnetic run in fifty ended in another state."}, "notes": ["A learned potential took the relaxation's first steps, and DFT finished it. No distortion of lower symmetry was looked for, except any that an order of spins or orbitals brings, so the crystal may be unstable against one.", "The hull is built from a list of measured and predicted phases of these elements, in the same method. Most of those were relaxed by a learned potential and then loosely by DFT, which in a few left the potential's cell as it was.", "In our tests the cohesive energies of 22 transition metals missed by 0.4 eV per atom on average, and a compound carries its elements' errors in proportion.", "The states at the Fermi level are averaged over about 0.1 eV.", "A label such as Ag1 counts that element's sites, in the structure's order.", "The formation energy is relative to fcc Ca, fcc Ag and tetragonal In.", "Our list of phases has no other structure of this formula, so none was compared."], "structure": {"cell": {"a": 5.763, "b": 9.659, "c": 9.847}, "sites": [["Ca", "2a", 0, 0, 0], ["Ag", "4h", 0, 0.2666, 0.5], ["Ag", "8k", 0.25, 0.25, 0.25], ["In", "4g", 0, 0.3467, 0], ["In", "4i", 0, 0, 0.345], ["In", "4j", 0.5, 0, 0.1871]], "relaxed_in": "r²SCAN", "before_relaxation": {"source": "a calculated one from the Alexandria database", "space_group": "Immm", "cell": {"a": 5.836, "b": 9.776, "c": 9.914}, "sites": [["Ca", "2a", 0, 0, 0], ["Ag", "4h", 0, 0.2689, 0.5], ["Ag", "8k", 0.25, 0.25, 0.25], ["In", "4g", 0, 0.3467, 0], ["In", "4i", 0, 0, 0.3466], ["In", "4j", 0.5, 0, 0.1885]]}}, "values": {"formation_energy_eV_per_atom": -0.193, "energy_above_hull_meV_per_atom": 0, "cohesive_energy_eV_per_atom": 2.78, "band_gap_eV": 0.0, "states_at_fermi_level_per_eV_per_atom": 0.33, "unenhanced_sommerfeld_coefficient_mJ_per_K2_per_mol_of_atoms": 0.79, "density_g_per_cm3": 8.34, "volume_Å3_per_atom": 21.08, "magnetic_order": "none", "dimensions_of_bonding": 3, "is_polar": false, "nearest_neighbours_Å": {"Ag–Ag": 2.86, "Ag–In": 2.88, "In–In": 2.96, "Ca–In": 3.35}, "neighbours": {"Ca": "8 In (2 at 3.35, 2 at 3.40 and 4 at 3.42 Å) and 12 Ag (4 at 3.66 and 8 at 3.74 Å)", "Ag1": "4 Ag at 2.86 Å, 6 In (2 at 2.91, 2 at 2.99 and 2 at 3.08 Å) and 2 Ca at 3.66 Å [distorted icosahedron]", "Ag2": "4 Ag (2 at 2.86 and 2 at 2.88 Å), 6 In (2 at 2.88, 2 at 2.96 and 2 at 3.00 Å) and 2 Ca at 3.74 Å [icosahedron]", "In1": "7 In (1 at 2.96, 2 at 3.42 and 4 at 3.58 Å), 6 Ag (4 at 3.00 and 2 at 3.08 Å) and 1 Ca at 3.35 Å", "In2": "6 Ag (4 at 2.96 and 2 at 2.99 Å), 7 In (1 at 3.05, 2 at 3.27 and 4 at 3.58 Å) and 1 Ca at 3.40 Å", "In3": "6 Ag (4 at 2.88 and 2 at 2.91 Å), 4 In (2 at 3.27 and 2 at 3.42 Å) and 2 Ca at 3.42 Å"}, "lowest_mixture_of_other_formulas": [{"formula": "Ag3In", "space_group": "Pmmn", "share_of_atoms": 0.492, "formation_energy_eV_per_atom": -0.054, "structure_is_by_analogy": true}, {"formula": "AgIn2", "space_group": "Fm-3m", "share_of_atoms": 0.277, "formation_energy_eV_per_atom": -0.066, "structure_is_by_analogy": true}, {"formula": "CaIn2", "space_group": "P6_3/mmc", "share_of_atoms": 0.231, "formation_energy_eV_per_atom": -0.594, "structure_is_from": "the Materials Project"}], "energy_above_that_mixture_meV_per_atom": -11}, "notes_on_the_results": {"notes": ["The AgIn₂ in the mixture lies 19 meV per atom below a measured form, which is in space group I4/mcm (COD 1509415).", "The relaxed crystal is itself among the listed phases, one from Alexandria.", "No lower state came from starting with parallel spins."]}, "run_times": {"relaxation_and_ground_state": ["The learned potential PET-MAD, first guess at the structure, which DFT may not use (13 atoms): 12 s on 4 vCPUs (AMD EPYC).", "r²SCAN single point, 2 runs (13 atoms): 16 s (144 k-points, light settings) and 20 s (32 k-points, spin-polarised) on 4 vCPUs (AMD EPYC).", "r²SCAN single point, 3 runs (13 atoms): from 10 s (320 k-points) to 11 s (144 k-points, spin-polarised, light settings) on 16 vCPUs (AMD EPYC), summing to 31 s.", "r²SCAN relaxation (13 atoms, 160 k-points, 5 steps): 14 s on 16 vCPUs (AMD EPYC).", "r²SCAN single point with band energies (13 atoms, 160 k-points, bands at 136 k-points): 14 s on 16 vCPUs (AMD EPYC).", "Together these used 19 vCPU-minutes."]}}